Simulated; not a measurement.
{"formula": "KNaCuSi4O10", "space_group": "P-1", "property": "effective masses", "method": {"name": "r²SCAN without spin–orbit coupling or phonons, as the bare bands' conductivity masses, averaged over each edge's carriers at 300 K", "program": "The DFT code and BoltzTraP2 26.3.1", "known_error": "We have no test on magnets or on bands as narrow as its electrons' and holes', whose masses depend strongly on the functional, and whose real carriers often hop as small polarons."}, "notes": ["A carrier's mass is the harmonic mean over directions.", "The distance to the next band is the least at one k-point, among the states within 0.1 eV of the edge.", "A density-of-states mass is that of one band with both spins which would hold as many carriers.", "The moments are held in their order, which a real crystal may have lost at 300 K. Another order, even of nearly the same energy, can halve or double a heavy mass.", "Values are capped at 50 mₑ. A heavier mass is only rough, and the interpolation's noise can make it far too light.", "Coordinates of k are in the reciprocal axes of the conventional cell.", "The remaining notes are on the crystal's structure and ground state.", "r²SCAN can choose the wrong magnetic order, or give one to a crystal that really has none."], "caution": "Some of these results are doubtful; see the notes after them.", "values": {"electron_mass_mₑ": 14, "electron_masses_by_direction_mₑ": {"at 3° from a": 6.0, "at 13° from the normal to the ab plane": 27, "at 10° from the normal to the ac plane": "over 50"}, "electron_density_of_states_mass_mₑ": 7.5, "effective_density_of_conduction_states_at_300_K_per_cm3": 5.1e+20, "conduction_bottom_at": "near k = (−0.49, 0.15, 0.63)", "distance_to_the_next_conduction_band_of_its_spin_eV": 0.0, "distance_to_the_conduction_bottom_of_the_other_spin_eV": 1.96, "hole_mass_mₑ": 15, "hole_masses_by_direction_mₑ": {"at 12° from a": 7.0, "at 14° from c": 29, "at 18° from the normal to the ac plane": "over 50"}, "hole_density_of_states_mass_mₑ": 7.5, "effective_density_of_valence_states_at_300_K_per_cm3": 5.2e+20, "valence_top_at": "zone-boundary point k = (0, 0.5, 0)", "distance_to_the_next_valence_band_of_its_spin_eV": 0.0, "distance_to_the_valence_top_of_the_other_spin_eV": 0.23}, "structure": {"cell": {"a": 6.975, "b": 7.976, "c": 9.788, "alpha": 105.4, "beta": 99.36, "gamma": 114.07}, "sites": [["K", "2i", 0.1744, 0.2942, 0.4976], ["Na", "2i", 0.1653, 0.6255, 0.9084], ["Cu", "2i", 0.3307, 0.3665, 0.0866], ["Si", "2i", 0.0636, 0.8533, 0.223], ["Si", "2i", 0.3083, 0.6721, 0.357], ["Si", "2i", 0.3449, 0.1127, 0.7778], ["Si", "2i", 0.461, 0.7834, 0.7099], ["O", "2i", 0.055, 0.3044, 0.942], ["O", "2i", 0.0921, 0.066, 0.7057], ["O", "2i", 0.13, 0.7552, 0.3383], ["O", "2i", 0.2096, 0.453, 0.2428], ["O", "2i", 0.2819, 0.0526, 0.2433], ["O", "2i", 0.3253, 0.898, 0.7708], ["O", "2i", 0.3624, 0.6814, 0.528], ["O", "2i", 0.4216, 0.6079, 0.768], ["O", "2i", 0.462, 0.1688, 0.6533], ["O", "2i", 0.4646, 0.2828, 0.9374]], "relaxed_in": "r²SCAN", "starting_structure": "a measured one from the Crystallography Open Database"}, "ground_state": {"method": "r²SCAN", "program": "dft", "energy_above_hull_meV_per_atom": 1, "magnetic_order": "ferromagnetic", "kind_of_order_is_decided_in_this_method": false}, "notes_on_the_results": {"notes": ["Electrons, whose edge lies at a point near k = (−0.49, 0.15, 0.63): 6.00 mₑ at 3° from a, 27.0 at 13° from the normal to the ab plane and 70 at 10° from the normal to the ac plane, with a harmonic mean of 13.7. Their density-of-states mass, that of one band with both spins which would hold as many carriers as all their valleys do, is 7.47 mₑ. At the edge's own wavevector, the next band of its spin lies 0.05 eV higher. Among the states within 0.1 eV of the edge, that vertical distance falls to zero. The other spin's edge lies about 1.96 eV higher.", "Holes, whose edge lies at the zone-boundary point k = (0, 0.5, 0): 6.97 mₑ at 12° from a, 29.2 at 14° from c and 53 at 18° from the normal to the ac plane, with a harmonic mean of 15.3. Their density-of-states mass, that of one band with both spins which would hold as many carriers as all their valleys do, is 7.51 mₑ. At the edge's own wavevector, the next band of its spin lies 0.06 eV lower. Among the states within 0.1 eV of the edge, that vertical distance falls to zero. The other spin's edge lies about 0.23 eV lower.", "HSE06 puts the conduction bottom at zone-boundary point k = (0.5, −0.5, 0.5), so the electrons' masses may differ from these.", "The gap of these bands, 2.07 eV, is well under HSE06's, 4.51, but HSE06 can overstate the gaps of such compounds, so either may be the nearer.", "The remaining notes are on the crystal's structure and ground state.", "The magnetic order is undecided, since the lowest states are too close to rank with confidence.", "The gap depends on the order: in r²SCAN and on the same k-points, another state, with opposed spins and no net moment, has a gap that is 0.09 eV wider.", "Without a U, the gap in r²SCAN of a compound with moments on an open d shell can be several times too narrow."]}, "run_times": {"this_property": ["r²SCAN single point with band energies, 5 runs (34 atoms, 96 k-points, spin-polarised): from 74 s (bands at 1 k-point) to 1.9 min (bands at 320 k-points) on 16 vCPUs (AMD EPYC), summing to 7.9 min.", "BoltzTraP2, band interpolation and Boltzmann transport (34 atoms, 6 bands, 323 irreducible k-points): 5 s on 4 vCPUs (AMD EPYC).", "Together these used 2.1 vCPU-hours."]}}